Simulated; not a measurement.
{"material": "amorphous Al₇₆Hf₁₃Zr₁₁ oxynitride with 37% N", "family": "amorphous high-κ oxides", "design": {"base": "Al", "second": "Hf", "second_percent": 13, "third": "Zr", "third_percent": 11, "fourth": null, "fourth_percent": 0, "nitrogen": 37}, "nominal_atomic_percent": {"Al": 32.11, "Hf": 5.49, "N": 21.37, "O": 36.39, "Zr": 4.65}, "method": "One cell of this glass, which learned potentials quenched from the melt and DFT then relaxed. One cell's values scatter about the glass's. Springs kept the hot anions from pairing. So fast a quench leaves more disorder than a real glass has, and the composition may really crystallise or unmix. VASP then calculated the cells in r²SCAN+rVV10 at one k-point, without spin. A cell counts as relaxed if no force is over 0.15 eV/Å. A learned potential proposes how the ions follow a strain or a field, and directions in which it slides are pinned. That can leave one cell's modulus a fifth too high. The moduli are Voigt's averages, an upper bound. Neighbours are counted within 1.32 times the cation's usual distance to its three nearest anions, and their means are over the cations. The mean bond length averages each kind of bond's median. The formation energy is from the elements' crystals and molecules, whose runs had their own cutoff and k-meshes, with no correction. The electrons' responses are plain r²SCAN's. The spectrum is of independent electrons on a finer mesh, with the empty bands raised by HSE06's shift. Tauc's line is fitted where α is 30,000 to 200,000 per cm, and no gap is given where it ends well below the cells' lowest transitions. The index is at 633 nm, from ε∞ in a finite field, with that spectrum's dispersion.", "check_against_measurements": {"summary": "Against measurements on dense films and bulk glasses of oxides and oxynitrides, this method's mean error, and its root-mean-square error in a change, were: density 1% low and 5% (45 cases); Young's modulus 18% low and 21% (29 cases); index 1% high and 3% (34 cases); dielectric constant κ 3% low and 37% (76 cases); Tauc gap 13% low and 23% (31 cases, and 1 with no value). Over amorphous materials of all sorts, they were 1% high and 2% for 50 bond lengths, and 1% high and 13% for 53 coordination numbers. No formation energy or thermal conductivity was compared.", "properties": {"density": {"bar": "met", "least_change_taken_as_resolved": "12%"}, "Young's modulus": {"bar": "missed, with an error in a change of 21% (23% among films), against a bar of 11% and 64% for predicting no change", "least_change_taken_as_resolved": "26%"}, "refractive index": {"bar": "missed, with an error in a change of 4.1% among films, against a bar of 3.5% and 19% for predicting no change", "least_change_taken_as_resolved": "7%"}, "dielectric constant κ": {"bar": "missed, with an error in a change of 37% (45% among films), against a bar of 15% and 90% for predicting no change", "least_change_taken_as_resolved": "57%"}, "Tauc gap": {"bar": "missed, with an error in a change of 23%, against a bar of 9% and 39% for predicting no change", "least_change_taken_as_resolved": "26%"}, "mean bond length": {"bar": "missed, with an error in a change of 2.7% among films, against a bar of 2% and 22% for predicting no change", "least_change_taken_as_resolved": "4%"}, "mean coordination number": {"bar": "missed, with an error in a change of 13% (15% among films), against a bar of 10% and 69% for predicting no change", "least_change_taken_as_resolved": "17%"}}}, "atoms_in_the_cell": {"Al": 31, "Hf": 5, "N": 21, "O": 35, "Zr": 5}, "density_g_per_cm3": 4.555, "youngs_modulus_gpa": 184.169, "mean_coordination": 4.732, "mean_bond_length_angstrom": 1.941, "formation_energy_ev_per_atom": -2.558, "static_dielectric_constant": 12.527, "refractive_index": 2.032, "tauc_gap_ev": 3.901, "bulk_modulus_gpa": 141.192, "shear_modulus_gpa": 71.795, "electronic_dielectric_constant": 3.981, "hse06_gap_between_levels_at_gamma_ev": 3.937, "failures": [], "structure_from_the_learned_potential": {"cubic_cell_side_angstrom": 10.351, "positions_angstrom": {"Al": [[1.355, 6.673, 1.964], [3.639, 6.901, 6.312], [3.42, 6.097, 3.505], [0.444, 3.099, 10.109], [9.642, 0.298, 0.287], [6.27, 7.427, 4.87], [8.221, 1.717, 2.751], [5.82, 4.437, 9.776], [6.568, 6.609, 7.602], [3.66, 3.281, 8.266], [5.114, 1.59, 6.536], [7.416, 4.585, 4.084], [9.309, 1.469, 7.883], [7.802, 3.516, 0.967], [3.822, 8.653, 2.322], [2.175, 8.699, 7.668], [9.807, 8.827, 8.277], [3.627, 0.372, 9.977], [1.604, 1.504, 7.863], [6.852, 0.129, 4.104], [7.054, 3.666, 7.235], [1.404, 8.783, 0.378], [3.041, 10.037, 5.046], [2.381, 5.78, 9.376], [5.012, 8.656, 9.779], [7.87, 8.015, 9.859], [4.8, 4.682, 5.704], [5.287, 2.375, 3.727], [9.418, 7.208, 5.941], [9.301, 2.668, 5.158], [5.759, 1.391, 0.888]], "Hf": [[9.233, 5.158, 8.703], [6.124, 6.537, 2.062], [2.369, 0.938, 2.368], [10.239, 10.148, 5.451], [8.949, 8.123, 2.603]], "N": [[6.384, 8.037, 8.763], [0.216, 1.465, 9.245], [10.286, 9.255, 1.425], [8.911, 10.138, 7.175], [2.536, 6.637, 7.76], [1.501, 0.561, 4.251], [0.438, 3.693, 4.553], [6.382, 1.449, 2.584], [2.782, 9.773, 1.027], [7.373, 6.394, 3.75], [3.108, 5.415, 5.215], [8.359, 3.605, 2.799], [5.166, 3.376, 7.062], [1.301, 2.787, 1.417], [2.242, 3.185, 7.032], [5.398, 6.392, 6.226], [7.028, 5.084, 8.458], [3.893, 4.488, 9.724], [0.921, 4.623, 8.981], [3.462, 2.59, 3.367], [8.746, 1.008, 4.363]], "O": [[5.703, 4.05, 4.291], [7.707, 7.41, 1.08], [3.161, 1.615, 8.799], [2.488, 7.574, 2.927], [6.012, 1.446, 5.063], [4.857, 7.872, 1.027], [10.31, 1.871, 6.43], [7.936, 3.79, 5.629], [8.627, 9.579, 9.611], [10.079, 6.263, 2.381], [3.597, 9.186, 8.835], [1.548, 10.325, 6.954], [9.649, 8.312, 4.54], [4.441, 5.276, 2.262], [0.282, 8.174, 6.792], [4.852, 7.41, 3.618], [9.287, 4.088, 0.174], [3.59, 1.114, 5.897], [9.169, 7.161, 8.975], [8.413, 2.936, 8.053], [1.004, 8.989, 9.064], [9.804, 5.6, 6.699], [1.836, 6.968, 0.31], [7.393, 9.243, 2.958], [3.867, 10.018, 3.45], [2.023, 5.135, 2.495], [8.718, 1.576, 1.074], [6.323, 9.194, 5.33], [6.428, 2.775, 10.318], [6.675, 4.985, 0.895], [5.965, 0.713, 7.732], [7.778, 7.416, 6.517], [3.143, 8.556, 6.003], [5.388, 10.317, 10.309], [3.971, 1.806, 0.919]], "Zr": [[0.084, 4.159, 2.637], [3.285, 3.735, 1.497], [6.976, 9.515, 7.243], [1.445, 5.05, 6.725], [2.126, 2.489, 5.004]]}}, "structure_relaxed_by_dft": {"cubic_cell_side_angstrom": 10.347, "positions_angstrom": {"Al": [[1.367, 6.66, 1.969], [3.626, 6.905, 6.296], [3.433, 6.09, 3.495], [0.449, 3.103, 10.106], [9.644, 0.316, 0.28], [6.275, 7.436, 4.876], [8.227, 1.709, 2.759], [5.808, 4.441, 9.783], [6.56, 6.608, 7.599], [3.646, 3.279, 8.255], [5.112, 1.587, 6.525], [7.413, 4.573, 4.098], [9.289, 1.461, 7.901], [7.802, 3.51, 0.971], [3.838, 8.646, 2.322], [2.179, 8.687, 7.668], [9.801, 8.807, 8.286], [3.632, 0.382, 9.96], [1.586, 1.511, 7.839], [6.857, 0.13, 4.112], [7.039, 3.644, 7.242], [1.416, 8.779, 0.378], [3.04, 10.04, 5.033], [2.371, 5.784, 9.365], [5.006, 8.658, 9.778], [7.866, 8.003, 9.865], [4.805, 4.691, 5.695], [5.291, 2.37, 3.715], [9.397, 7.207, 5.933], [9.301, 2.652, 5.168], [5.761, 1.389, 0.882]], "Hf": [[9.221, 5.132, 8.687], [6.141, 6.543, 2.069], [2.355, 0.923, 2.348], [10.259, 10.12, 5.477], [8.966, 8.149, 2.598]], "N": [[6.377, 8.024, 8.771], [0.217, 1.454, 9.251], [10.309, 9.294, 1.429], [8.91, 10.125, 7.192], [2.529, 6.649, 7.748], [1.502, 0.573, 4.256], [0.422, 3.69, 4.555], [6.389, 1.436, 2.577], [2.807, 9.76, 1.009], [7.375, 6.386, 3.77], [3.102, 5.406, 5.211], [8.349, 3.597, 2.809], [5.146, 3.38, 7.043], [1.301, 2.794, 1.421], [2.218, 3.186, 7.024], [5.389, 6.403, 6.223], [7.009, 5.076, 8.452], [3.881, 4.489, 9.716], [0.918, 4.622, 8.972], [3.473, 2.588, 3.353], [8.741, 0.992, 4.375]], "O": [[5.701, 4.043, 4.292], [7.735, 7.406, 1.095], [3.146, 1.619, 8.789], [2.499, 7.569, 2.914], [6.002, 1.441, 5.053], [4.871, 7.87, 1.027], [10.296, 1.848, 6.448], [7.93, 3.767, 5.641], [8.627, 9.569, 9.626], [10.081, 6.289, 2.39], [3.605, 9.193, 8.812], [1.543, 10.311, 6.96], [9.653, 8.302, 4.532], [4.447, 5.268, 2.251], [0.263, 8.184, 6.778], [4.86, 7.411, 3.612], [9.288, 4.091, 0.18], [3.579, 1.115, 5.906], [9.143, 7.146, 8.954], [8.429, 2.958, 8.061], [1.003, 8.959, 9.064], [9.796, 5.605, 6.688], [1.838, 6.964, 0.316], [7.375, 9.215, 2.978], [3.855, 10.018, 3.437], [2.023, 5.125, 2.513], [8.725, 1.59, 1.078], [6.307, 9.203, 5.344], [6.421, 2.78, 10.317], [6.684, 4.992, 0.895], [6.009, 0.755, 7.722], [7.761, 7.429, 6.511], [3.124, 8.554, 5.979], [5.394, 10.319, 10.286], [3.967, 1.795, 0.92]], "Zr": [[0.065, 4.173, 2.634], [3.282, 3.73, 1.49], [6.975, 9.512, 7.264], [1.437, 5.049, 6.71], [2.137, 2.506, 4.98]]}}, "run_times": ["melt and quench on the learned potential PET-MAD-S 1.6 (with VASP's single points, to correct its pressure), 6 runs (97 to 104 atoms): 2,750 to 5,029 s each on 4 vCPUs (AMD EPYC, Intel Xeon).", "r²SCAN+rVV10 relaxation in VASP, 6 runs (97 to 104 atoms): 207 to 479 s each on 16 vCPUs (AMD EPYC, Intel Xeon).", "r²SCAN response to a field in VASP, 4 runs (97 to 104 atoms): 1,164 to 2,483 s each on 16 vCPUs (AMD EPYC).", "r²SCAN+rVV10 force constants in VASP, 4 runs (97 to 104 atoms): 406 to 432 s each on 16 vCPUs (AMD EPYC, Intel Xeon).", "r²SCAN+rVV10 elastic constants in VASP, 6 runs (97 to 104 atoms): 642 to 1,101 s each on 16 vCPUs (AMD EPYC, Intel Xeon).", "HSE06 levels in VASP, 4 runs (97 to 104 atoms): 131 to 181 s each on 16 vCPUs (AMD EPYC, Intel Xeon).", "r²SCAN optical spectrum in VASP, 4 runs (97 to 104 atoms): 342 to 580 s each on 16 vCPUs (AMD EPYC, Intel Xeon)."]}